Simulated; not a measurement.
{"formula": "Pt2SbTe2", "space_group": "P6_3/mmc", "property": "band gap", "method": {"name": "HSE06, without phonons or spin–orbit coupling, but for the values that name the coupling", "program": "dft", "known_error": "In our tests HSE06 closed several narrow gaps, of up to 0.3 eV, and an optical one of 0.75 eV. A zero can also be false where the real crystal has a lower symmetry."}, "notes": ["The calculation keeps the crystal's symmetry, so it could miss a gap that needs orbitals or charges to order, or atoms to pair."], "structure": {"cell": {"a": 4.091, "c": 16}, "sites": [["Pt", "4e", 0, 0, 0.1608], ["Sb", "2c", "1/3", "2/3", 0.25], ["Te", "4f", "1/3", "2/3", 0.5807]], "relaxed_in": "r²SCAN+rVV10", "starting_structure": "a calculated one from the Alexandria database"}, "values": {"band_gap_eV": 0.0, "band_gap_with_spin_orbit_eV": 0.0}, "ground_state": {"method": "r²SCAN+rVV10", "program": "dft", "energy_above_hull_meV_per_atom": 31, "band_gap_eV": 0.0, "band_gap_with_spin_orbit_eV": 0.0, "magnetic_order": "none"}, "notes_on_the_results": {"notes": ["When HSE06 is made self-consistent with spin–orbit coupling, there is still no gap."]}, "run_times": {"this_property": ["HSE06 single point with band energies (10 atoms, 98 k-points, bands at 7 k-points): 42 s on 16 vCPUs (AMD EPYC).", "HSE06 single point (10 atoms, 98 k-points): 26 s on 16 vCPUs (AMD EPYC).", "r²SCAN+SOC single point with band energies (10 atoms, 128 k-points, with a search for the band edges over many further k-points): 14 s on 16 vCPUs (AMD EPYC).", "HSE06+SOC single point with band energies (10 atoms, 98 k-points, bands at 1 k-point): 2.7 min on 32 vCPUs (AMD EPYC).", "r²SCAN single point, 2 runs (10 atoms): 8 s (72 k-points) and 16 s (432 k-points) on 4 vCPUs (AMD EPYC).", "r²SCAN single point with band energies (10 atoms, 300 k-points, bands at 96 k-points): 10 s on 16 vCPUs (AMD EPYC).", "Together these used 1.9 vCPU-hours."]}}